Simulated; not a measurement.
{"formula": "NaMo2O2Cl6", "space_group": "C2/m", "property": "orbital make-up of the electronic states", "method": {"name": "r²SCAN+U+rVV10 (U = 2.7 eV on Mo), with Löwdin's projections of the states", "program": "our DFT code", "known_error": "In our tests on eleven compounds of Cr to Ni, VASP's U, which acts on other orbitals than our DFT code's, gave the d states 1 to 9 points more of the valence edge, in one made the lowest empty state another band's, and moved the d states' centre up by up to 0.4 eV and the anion's p down by up to 0.6 in the five where those were compared, while another choice of orbitals often changes a share by 10 to 60% of itself."}, "notes": ["Our DFT code projects the states on free atoms' orbitals, made orthogonal by Löwdin's method, and our own script averages over energy, so counts and shares are approximate.", "A shell's centre is the mean energy of the middle 80% of its filled states, over all its element's atoms, and its marks are the means around their 10% and 90% points. Its count includes its share of the bonds, so a formally empty shell has one too.", "What a shell has below the lowest energy that is counted, as in the 2s bands of N, O and F, is left out, so its count can be short.", "Energies are from the Fermi level, and states are counted down to −12 eV. A shell may have gaps between its marks, so its centre is a mean and needn't be a level. Weight in a distant band can pull a mark far out, and the centre too.", "The U lowers the filled states of the shell that it acts on and raises the empty ones, so these figures depend on its size.", "Densities of states are of both spins, and are converged to about 5%, except beside narrow peaks and in dips. Those at the Fermi level are averaged over about 0.1 eV, so beside a steep edge they take in its tail.", "The rest of the states lies in shells that aren't named, such as most elements' outer s, or in no orbital, as between the atoms. Most metals' empty p shells aren't projected on, so their neighbours' counts and shares take in part of that weight.", "The remaining notes are on the crystal's structure and ground state.", "The crystal's structure is within 0.1 Å of space group Immm.", "r²SCAN+U+rVV10 can choose the wrong magnetic order, or give one to a crystal that really has none."], "caution": "The crystal's structure or ground state is in some doubt; see the notes after the results.", "structure": {"cell": {"a": 15.716, "b": 3.751, "c": 10.499, "beta": 131.41}, "sites": [["Na", "2a", 0, 0, 0], ["Mo", "4i", 0.4988, 0, 0.6748], ["O", "4i", 0.0008, 0, 0.3297], ["Cl", "4i", 0.3578, 0, 0.6943], ["Cl", "4i", 0.358, 0, 0.3575], ["Cl", "4i", 0.3626, 0, 0.0245]], "relaxed_in": "r²SCAN+U+rVV10 (U = 2.7 eV on Mo)", "starting_structure": "a calculated one, made by putting other elements into a structure from the Materials Project or the Crystallography Open Database and relaxing it with the learned potential PET-OMat"}, "values": {"filled_shells": {"Mo 4d": {"electrons_per_atom": 3.9, "centre_eV": -4.21, "lower_mark_eV": -6.3, "upper_mark_eV": -1.0}, "O 2p": {"electrons_per_atom": 4.7, "centre_eV": -4.63, "lower_mark_eV": -7.0, "upper_mark_eV": -2.2}, "Cl 3p": {"electrons_per_atom": 5.4, "centre_eV": -2.87, "lower_mark_eV": -4.8, "upper_mark_eV": -1.5}}, "states_at_the_fermi_level_per_eV_per_atom": 0.22, "mean_states_per_eV_per_atom_in_ranges_from_the_fermi_level": {"−1.5 to 0 eV": 0.25, "−0.3 to 0 eV": 0.18, "0 to 0.3 eV": 0.14, "0 to 1.5 eV": 0.11}, "shares_at_the_fermi_level_percent": {"Mo 4d": 56, "Cl 3p": 34, "O 2p": 9, "the rest": 2}, "states_at_the_fermi_level_per_eV_per_atom_of_its_element": {"Mo 4d": 0.68, "O 2p": 0.11, "Cl 3p": 0.14}}, "ground_state": {"method": "r²SCAN+U+rVV10", "program": "our DFT code", "energy_above_hull_meV_per_atom": 24, "magnetic_order": "antiferromagnetic"}, "notes_on_the_results": {"notes": ["Within 1.5 eV of the Fermi level the density of states, per eV and atom and averaged over about 0.1 eV, is highest (0.69) at −1.10 eV. It stays above half of that from −1.28 to −0.98 eV. Unaveraged, it is under 0.002, as in a gap or a very light band, from about −0.98 to −0.58 eV.", "The remaining notes are on the crystal's structure and ground state.", "The electrons with a U may settle in several states, and this is the lowest that a search found in this cell.", "The ground state's Fermi level lies about 0.6 eV above a gap of about 0.4 eV, with 2 electrons between them for every 22 atoms.", "A U works against bonds between atoms of Mo or W, and favours moments in their place. In this crystal, atoms of Mo or W have moments, and their polyhedra share edges or faces. Not all such neighbours really bond. But if these do, their moments, their couplings and the gap may be false, and a form with shorter bonds may be more stable. An oxide may also seem much more stable than it is: of 36 with such moments, the U lowered the energy above the hull in 28, and by over 100 meV per atom in 11.", "The crystal comes out as a metal with its U, which suits insulators: a U favours moments, and an order of charges or orbitals that would open a gap can be missed."]}, "run_times": {"this_property": ["Our DFT code, r²SCAN+U+rVV10 single point with density of states (22 atoms, 300 k-points, 1,620-point k-mesh for the density of states, spin-polarised): 12 min on 16 vCPUs (Intel Xeon)."]}}